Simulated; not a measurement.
{"formula": "Ga7AlAs8", "space_group": "F-43m", "property": "a dopant's or impurity's charge states, levels and formation energy", "of": {"defect": "Sc on Al's site"}, "series": ["Guests on Al's site in Ga7AlAs8 (F-43m)", "Sc on Al's site in different crystals"], "results": {"r²SCAN": {"method": {"name": "r²SCAN supercell at one k-point, searched from several starting structures in PBEsol, corrected for its size, and set against HSE06's band edges, with the energies of the states that are stable or nearly so from a larger supercell of 128 atoms at four k-points", "program": "VASP 6.6.1 for the supercells and the alignment of the band edges, and our DFT code for the host's permittivities, gap in HSE06 and competing phases, with our own scripts for the search, the relaxations and the size correction", "known_error": "As it's run here, against 16 measured levels of s and p elements on a site (12 in Si or Ge), this method was 0.09 eV off on average, or 7% of the gap (34% at worst), where guessing mid-gap is 31% off. That passed our mark. It gave no value for 2 more. The tests of the method as it's run here weren't blind: the calculation, and our rules for which values count, were refined after results on those cases had been seen, though nothing was fitted to them. Formation energies were checked only for 8 interstitial 3d metals in Si, and were 0.43 eV (16%) from measured ones on average, and mostly too low.", "formation_energies": "They are VASP's, all lowered by 0.03 eV, which is our DFT code's difference from it on single points at a charge of 0, each with its own elements. That is because VASP's PAW files here are lighter."}, "values": {"host_band_gap_in_HSE06_eV": 1.48, "stable_charges": [0], "transition_levels": [], "formation_energy_with_fermi_level_at_valence_band_top_eV": {"0": 1.64}, "formation_energy_with_fermi_level_in_mid_gap_eV": 1.64, "growth_for_these_energies": {"favours_the_defect": "most", "chemical_potentials_from_elements_at_0_K_eV": {"Sc": -3.19, "Al": -1.25}, "in_equilibrium_with": ["solid AlAs from the Materials Project", "solid ScAs from the Materials Project"]}}, "bader_charges": {"method": "Bader's partition of r²SCAN's density in our DFT code, on VASP's structures and spins, in units of e. They are usually much smaller than formal charges.", "by_the_cell's_charge": {"0": {"guest": 1.67, "atom_that_it_replaces": 2.1, "nearest_neighbours": [{"element": "As", "count": 4, "mean_charge": -1.01, "in_the_perfect_crystal": -1.11}]}}}, "second_code": {"method": "Our DFT code repeated the stable states in r²SCAN as single points on VASP's structures and spins, with its own PAW files and its own energies of the elements. It then searched each for a lower electronic state, with the spin free and the atoms held. The structures, the band edges, any change in a larger supercell and any hydrogen-like estimate are taken from the first calculation, so those aren't checked.", "formation_energy_from_the_elements_in_mid_gap": {"VASP_eV": -0.28, "dft_eV": -0.3, "difference_as_percent": -9.4}, "search_by_charge": {"0": "It found no state more than 0.05 eV lower."}}}, "HSE06": {"method": {"name": "HSE06 supercell at one k-point, with the atoms relaxed from where r²SCAN left them after a search in PBEsol, and corrected for its size, with r²SCAN's changes of energy in a larger supercell of 128 atoms at four k-points", "program": "Our DFT code, after the semilocal runs in VASP 6.6.1, with our own scripts for the search, the relaxations and the size correction", "known_error": "As it's run here, against 18 measured levels of s and p elements on a site (13 in Si or Ge), this method was 0.08 eV off on average, or 9% of the gap (36% at worst), and mostly too high, where guessing mid-gap is 32% off. That passed our mark. The tests of the method as it's run here weren't blind: the calculation, and our rules for which values count, were refined after results on those cases had been seen, though nothing was fitted to them."}, "values": {"host_band_gap_eV": 1.48, "stable_charges": [0], "transition_levels": []}}, "DD-RSH-CAM": {"method": {"name": "DD-RSH-CAM supercell at one k-point, with the atoms relaxed from where r²SCAN left them after a search in PBEsol, and corrected for its size, with r²SCAN's changes of energy in a larger supercell of 128 atoms at four k-points", "program": "Our DFT code, after the semilocal runs in VASP 6.6.1, with our own scripts for the search, the relaxations and the size correction", "known_error": "As it's run here, against 16 measured levels of s and p elements on a site (13 in Si or Ge), this method was 0.10 eV off on average, or 10% of the gap (42% at worst), and mostly too high, where guessing mid-gap is 31% off. That passed our mark. It gave no value for 2 more. The tests of the method as it's run here weren't blind: the calculation, and our rules for which values count, were refined after results on those cases had been seen, though nothing was fitted to them."}, "values": {"host_band_gap_eV": 1.71, "stable_charges": [0], "transition_levels": []}}}, "agreement": "The functionals r²SCAN, HSE06 and DD-RSH-CAM agree that this defect stays neutral, with no donor or acceptor level. These results aren't independent: the hybrids start from r²SCAN's structures and spins, or from each other's, and try no other charge, and r²SCAN takes HSE06's band edges.", "formation_energy_from_the_elements_in_mid_gap": {"about": "The guest comes from its element at 0 K, and any atom that it replaces returns to its own, so no compound limits their chemical potentials. The Fermi level is in the middle of HSE06's gap, and each method has its own lowest charge there. The elements have r²SCAN's structures and magnetic orders in each method, but for weak moments and moves worth under 0.05 eV, and any change that r²SCAN found in a larger supercell is added in each. Unless it's noted otherwise, the r²SCAN and rev-vdW-DF2 values are VASP's, shifted by our DFT code's difference from it on single points in r²SCAN. The HSE06 value comes from the same code and supercells as its levels, with no dispersion forces. The rev-vdW-DF2 value comes from single points in VASP on r²SCAN's structures and spins, at each charge within 0.5 eV of the lowest in r²SCAN. HSE06's and rev-vdW-DF2's formation energies haven't been checked against measurements. HSE06's value rests on elemental Sc, and a hybrid is poorly suited to a metal with partly filled d bands.", "r²SCAN": {"program": "VASP, shifted towards our DFT code", "charge": 0, "energy_eV": -0.3}, "HSE06": {"program": "our DFT code", "charge": 0, "energy_eV": -0.26, "by_charge_with_fermi_level_at_valence_band_top_eV": {"0": -0.26}}, "rev-vdW-DF2": {"program": "VASP, shifted towards our DFT code", "charge": 0, "energy_eV": -0.05}, "agreement": {"on_the_sign": "too near zero to tell", "spread_eV": 0.25, "spread_as_percent_of_the_mean_size": 123}}, "explaining_quantities": {"about": "These are for the first supercell, and the charges that came out stable, except those whose energy is only an estimate. Each functional relaxes from the last one's structure, and stops once it's predicted to gain under 8 meV more (16 in r²SCAN, after its first step), so distances may be a few hundredths of an Å off its own minimum, or still the last one's. One k-point can split bonds that should be equal, by as much as 6% for a soft centre in a narrow gap, and so a splitting of that size doesn't show a real distortion. A guest's move off its site may be false too. Orbitals are Kohn–Sham ones at the supercell's one k-point, which misses the band edges, and count from that functional's own valence-band top with no correction for the cell's charge, so they aren't transition levels. The nearest atoms needn't all be bonded.", "host_band_edges_on_r²SCAN's_structure_with_the_mean_potentials_aligned": {"r²SCAN": {"valence_band_top_eV": 0.0, "conduction_band_bottom_eV": 1.06}, "HSE06": {"valence_band_top_eV": -0.17, "conduction_band_bottom_eV": 1.31}}, "host_static_permittivity_in_r²SCAN_principal_values": [13.1, 13.1, 13.1], "r²SCAN": {"moments_and_shares": "within VASP's atomic spheres", "nearest_atoms_of_the_replaced_atom_Å": {"As": [2.45, 2.45, 2.45, 2.45]}, "by_charge": {"0": {"nearest_atoms_Å": {"As": [2.59, 2.59, 2.59, 2.61]}, "guest_off_its_site_Å": 0.08, "largest_move_of_a_host_atom_Å": 0.16, "the_cell's_moment_μB": 0, "highest_filled_orbital": {"eV": -0.24, "percent_on_the_guest": 3}, "lowest_empty_orbital": {"eV": 1.55, "percent_on_the_guest": 4}}}}, "HSE06": {"moments_and_shares": "Hirshfeld's and Voronoi's, in our DFT code", "nearest_atoms_of_the_replaced_atom_Å": {"As": [2.45, 2.45, 2.45, 2.45]}, "by_charge": {"0": {"nearest_atoms_Å": {"As": [2.58, 2.58, 2.58, 2.6]}, "guest_off_its_site_Å": 0.07, "largest_move_of_a_host_atom_Å": 0.15, "the_cell's_moment_μB": 0, "highest_filled_orbital": {"eV": -0.27, "percent_on_the_guest": 2}, "lowest_empty_orbital": {"eV": 1.96, "percent_on_the_guest": 3}}}}, "DD-RSH-CAM": {"moments_and_shares": "Hirshfeld's and Voronoi's, in our DFT code", "nearest_atoms_of_the_replaced_atom_Å": {"As": [2.44, 2.44, 2.44, 2.44]}, "by_charge": {"0": {"nearest_atoms_Å": {"As": [2.58, 2.58, 2.58, 2.59]}, "guest_off_its_site_Å": 0.07, "largest_move_of_a_host_atom_Å": 0.16, "the_cell's_moment_μB": 0, "highest_filled_orbital": {"eV": -0.27, "percent_on_the_guest": 2}, "lowest_empty_orbital": {"eV": 2.08, "percent_on_the_guest": 3}}}}}, "structure": {"host": {"relaxed_in": "r²SCAN", "relaxed_by": "our DFT code", "cell": {"a": 11.34}, "sites": [["Ga", "4a", 0, 0, 0], ["Ga", "24g", 0.0002, 0.25, 0.25], ["Al", "4b", 0.5, 0.5, 0.5], ["As", "16e", 0.3751, 0.3751, 0.3751], ["As", "16e", 0.875, 0.875, 0.875]], "starting_structure": "an ordered model of a disordered alloy, made by putting other elements into a structure from the Materials Project or the Crystallography Open Database and relaxing it with the learned potential PET-OMat"}, "defect_in_r²SCAN": {"supercell_vectors_Å": [[0.0, 11.34, 0.0], [-11.34, 0.0, 0.0], [0.0, 0.0, 11.34]], "the_16_nearest_atoms_from_the_guest_by_charge_Å": {"0": [["As", -1.45, -1.45, -1.57], ["As", -1.45, 1.57, 1.45], ["As", 1.57, -1.45, 1.45], ["As", 1.51, 1.51, -1.5], ["Ga", -2.81, -2.81, -0.06], ["Ga", -2.81, 0.06, 2.81], ["Ga", 0.06, -2.81, 2.81], ["Ga", -2.81, 2.92, -0.05], ["Ga", -2.81, 0.05, -2.92], ["Ga", 2.92, 0.05, 2.81], ["Ga", 0.05, 2.92, 2.81], ["Ga", 2.92, -2.81, -0.05], ["Ga", 0.05, -2.81, -2.92], ["Ga", 0.06, 2.9, -2.89], ["Ga", 2.9, 0.06, -2.89], ["Ga", 2.9, 2.9, -0.06]]}}}, "notes": {"on all the methods": ["Charges from +2 to −2 were calculated, in a supercell of 64 atoms whose images lie 11.3 Å apart. There, at one mean-value k-point, away from Γ, VASP relaxed 18 defect structures with PBEsol, and then, with r²SCAN, the best at each charge that the defect held. A relaxation stops, often at its first step in the second functional, once it is predicted to gain under 4 meV more in the first or 8 meV in the second (16 after its first step), and that gain is counted. One that runs out of steps may have up to 50 meV left. The size correction (after Kumagai and Oba) uses a static permittivity of 13.1. Of the structures in PBEsol, 4 began from random distortions, at a charge of 0. Where PBEsol left other forms near the best there, the lowest few were relaxed in r²SCAN too. That stage found no clearly lower state that is counted.", "An electron that might trap itself beside it wasn't sought.", "Only the nearest neighbours are listed, so longer bonds may be left out.", "Every value leaves out spin–orbit coupling, which in r²SCAN narrows the host's gap by 0.10 eV (10%).", "The host was relaxed with its symmetry kept. On a coarser k-mesh that both codes took, VASP's gap with the supercell's PAW files differs from our DFT code's in HSE06 by −0.015 eV (−1.0%), and in DD-RSH-CAM by −0.066 eV (−3.8%). The conduction-band bottom is set by our DFT code's gap, so depths below it from VASP's cells would change by as much against VASP's own.", "DD-RSH-CAM's share of exact exchange comes from the electronic permittivity in r²SCAN, and wasn't made self-consistent. Fitted to the screening in the random-phase approximation on r²SCAN's bands, its inverse range is 1.20 Å⁻¹.", "The search can still miss a lower structure. In 91 settled defects of a random sample, twelve further random starting structures at each charge that they held lowered the least energy at some Fermi level by over 0.1 eV in 11, in r²SCAN's first supercell. The median of those falls was 0.4 eV (17% of the gap), and the largest 1.9 eV. Counting unstable charges too, 27 of 424 states fell by over 0.1 eV. This record's values include no such further random structures.", "To scale any error here, 0.1 eV is 6.7% of this crystal's gap in HSE06. The tests and other runs of ours that the methods' notes cite mostly used earlier builds of the programs."], "on r²SCAN": ["Aligned by the mean electrostatic potential, HSE06's valence-band top lies 0.17 eV below r²SCAN's, and its conduction-band bottom 0.25 eV above r²SCAN's, whose gap is 1.06 eV with the supercell's settings. Unless it is said below, a deep level stays put while those edges move, so its depth changes by that edge's shift.", "With r²SCAN, VASP also relaxed the states that are stable or nearly so in a larger supercell, of 128 atoms whose images lie 16.0 Å apart, and corrected them likewise. That changed their energies by +0.01 eV at 0. In that cell they and the perfect crystal were last relaxed with four k-points in place of one, which by itself changed their energies by up to 0.01 eV. The results include those changes, while the structures are the first cell's. Any other charge takes the change of the nearest one that was repeated. Counting from the valence-band top, the first cell alone gave no level in the gap.", "The defect is neutral at every Fermi level, with no level in the gap.", "At a charge of 0, it has 4 As at 2.59 Å, where Al had 4 As at 2.45 Å.", "These energies put the crystal 2 meV per atom above its competing phases of other formulas, which is within the functional's error, so it is taken as level with them, which narrows the chemical potentials' range or fixes them.", "Where Sc has a partly filled d or f shell, its levels are less sure, since r²SCAN misplaces such a shell.", "The chemical potentials rest on energies at 0 K in r²SCAN, by our DFT code, of the elements, the host and any competing phases, each relaxed within its symmetry and searched for lower magnetic states in small cells. Those phases were picked from lists of known and predicted crystals by earlier calculations and learned potentials' estimates, so one may have been missed. Unmeasured cells that seem to be only the host with a little of the guest weren't counted.", "The formation energy depends only on the difference between the two chemical potentials, and other pairs may give the same."], "on HSE06": ["Our DFT code then relaxed the perfect cell and one of the defect's structures in HSE06, on the same lattice. The perfect cell's atoms hardly moved. The valence-band top and the gap of 1.48 eV are HSE06's by our DFT code for the crystal's own cell, whose atoms were relaxed likewise, but on a k-mesh and with its symmetry kept. That hardly changed the gap.", "At each structure's end our DFT code searched for a lower electronic state, with the net spin free. The atoms were held in that search, so it can miss a state that is lower only once they have moved. For the states that count it found none more than 0.03 eV lower.", "With r²SCAN, VASP also relaxed the states that are stable or nearly so in a larger supercell, of 128 atoms whose images lie 16.0 Å apart, and corrected them likewise. That changed their energies by +0.01 eV at 0. In that cell they and the perfect crystal were last relaxed with four k-points in place of one, which by itself changed their energies by up to 0.01 eV. HSE06 wasn't run in that cell, and its energies at those charges are given the same changes. Any other charge takes the change of the nearest one that was repeated.", "The defect is neutral at every Fermi level, with no level found in the gap. No positive state was found to be stable in the gap. No negative state was found to be stable in the gap.", "Counting from the valence-band top, the study from r²SCAN's energies, in the same gap, has no level in the gap.", "At a charge of 0, it has 4 As at 2.58 Å, where Al had 4 As at 2.45 Å.", "The defect's own relaxation in HSE06 gained 0.00 eV at 0.", "Where Sc has a partly filled d or f shell, its levels are less sure, since its starting structures and spins come from semilocal functionals, and a hybrid too can misplace such a shell."], "on DD-RSH-CAM": ["Our DFT code then relaxed the perfect cell and one of the defect's structures in DD-RSH-CAM, on the same lattice. The perfect cell's atoms moved by up to 0.01 Å, which gained 0.00 eV, and the defect's structures were given the same moves beforehand. The valence-band top and the gap of 1.71 eV are DD-RSH-CAM's by our DFT code for the crystal's own cell, whose atoms were relaxed likewise, but on a k-mesh and with its symmetry kept. That hardly changed the gap. DD-RSH-CAM's share of exact exchange falls from 100% at short range to 9% at long range, which is the inverse of the crystal's electronic permittivity, and is half way between at 0.4 Å.", "At each structure's end our DFT code searched for a lower electronic state, with the net spin free. The atoms were held in that search, so it can miss a state that is lower only once they have moved. For the states that count it found none more than 0.03 eV lower.", "With r²SCAN, VASP also relaxed the states that are stable or nearly so in a larger supercell, of 128 atoms whose images lie 16.0 Å apart, and corrected them likewise. That changed their energies by +0.01 eV at 0. In that cell they and the perfect crystal were last relaxed with four k-points in place of one, which by itself changed their energies by up to 0.01 eV. DD-RSH-CAM wasn't run in that cell, and its energies at those charges are given the same changes. Any other charge takes the change of the nearest one that was repeated.", "The defect is neutral at every Fermi level, with no level found in the gap. No positive state was found to be stable in the gap. No negative state was found to be stable in the gap.", "Counting from the valence-band top, the study from r²SCAN's energies, in HSE06's gap of 1.5 eV, has no level in the gap.", "At a charge of 0, it has 4 As at 2.58 Å, where Al had 4 As at 2.44 Å.", "The defect's own relaxation in DD-RSH-CAM gained 0.00 eV at 0.", "Where Sc has a partly filled d or f shell, its levels are less sure, since its starting structures and spins come from semilocal functionals, and a hybrid too can misplace such a shell."]}, "run_times": ["HSE06 single point, with a search for lower states, in our DFT code (64 atoms): 180 s on 8 vCPUs (AMD EPYC).", "HSE06 relaxation, with a search for lower states, in our DFT code, 2 runs (64 atoms): 117 to 334 s each on 8 vCPUs (AMD EPYC, Intel Xeon).", "HSE06 band edges of the host in our DFT code, 2 runs (16 atoms): 17 to 40 s each on 16 vCPUs (AMD EPYC, Intel Xeon).", "HSE06 relaxation of the host's own cell in our DFT code (16 atoms): 37 s on 16 vCPUs (Intel Xeon).", "DD-RSH-CAM single point, with a search for lower states, in our DFT code (64 atoms): 259 s on 8 vCPUs (AMD EPYC).", "DD-RSH-CAM relaxation, with a search for lower states, in our DFT code, 2 runs (64 atoms): 169 to 484 s each on 8 vCPUs (AMD EPYC, Intel Xeon).", "DD-RSH-CAM band edges of the host in our DFT code (16 atoms): 20 s on 16 vCPUs (AMD EPYC).", "DD-RSH-CAM relaxation of the host's own cell in our DFT code (16 atoms): 61 s on 8 vCPUs (AMD EPYC).", "DD-RSH-CAM band edges of the host in our DFT code (16 atoms): 48 s on 8 vCPUs (AMD EPYC).", "HSE06 single point of a reference in our DFT code, 2 runs (1 to 2 atoms): 11 to 18 s each on 8 vCPUs (AMD EPYC).", "r²SCAN single point, with a search for lower states, in our DFT code, 2 runs (64 atoms): 52 to 79 s each on 8 vCPUs (AMD EPYC, Intel Xeon).", "r²SCAN single point of a reference in our DFT code, 2 runs (1 to 2 atoms): 2 to 13 s each on 8 vCPUs (AMD EPYC)."]}